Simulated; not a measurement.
{"material": "amorphous La₅₆Al₃₀Hf₁₄ oxide", "family": "amorphous high-κ oxides", "design": {"base": "La", "second": "Al", "second_percent": 30, "third": "Hf", "third_percent": 14, "fourth": null, "fourth_percent": 0, "nitrogen": 0}, "nominal_atomic_percent": {"Al": 11.67, "Hf": 5.45, "La": 21.79, "O": 61.09}, "method": "One cell of this glass, which learned potentials quenched from the melt and DFT then relaxed. One cell's values scatter about the glass's. Springs kept the hot anions from pairing. So fast a quench leaves more disorder than a real glass has, and the composition may really crystallise or unmix. VASP then calculated the cells in r²SCAN+rVV10 at one k-point, without spin. A cell counts as relaxed if no force is over 0.15 eV/Å. A learned potential proposes how the ions follow a strain or a field, and directions in which it slides are pinned. That can leave one cell's modulus a fifth too high. The moduli are Voigt's averages, an upper bound. Neighbours are counted within 1.32 times the cation's usual distance to its three nearest anions, and their means are over the cations. The mean bond length averages each kind of bond's median. The formation energy is from the elements' crystals and molecules, whose runs had their own cutoff and k-meshes, with no correction. The electrons' responses are plain r²SCAN's. The spectrum is of independent electrons on a finer mesh, with the empty bands raised by HSE06's shift. Tauc's line is fitted where α is 30,000 to 200,000 per cm, and no gap is given where it ends well below the cells' lowest transitions. The index is at 633 nm, from ε∞ in a finite field, with that spectrum's dispersion.", "check_against_measurements": {"summary": "Against measurements on dense films and bulk glasses of oxides and oxynitrides, this method's mean error, and its root-mean-square error in a change, were: density 1% low and 5% (45 cases); Young's modulus 18% low and 21% (29 cases); index 1% high and 3% (34 cases); dielectric constant κ 3% low and 37% (76 cases); Tauc gap 13% low and 23% (31 cases, and 1 with no value). Over amorphous materials of all sorts, they were 1% high and 2% for 50 bond lengths, and 1% high and 13% for 53 coordination numbers. No formation energy or thermal conductivity was compared.", "properties": {"density": {"bar": "met", "least_change_taken_as_resolved": "12%"}, "Young's modulus": {"bar": "missed, with an error in a change of 21% (23% among films), against a bar of 11% and 64% for predicting no change", "least_change_taken_as_resolved": "26%"}, "refractive index": {"bar": "missed, with an error in a change of 4.1% among films, against a bar of 3.5% and 19% for predicting no change", "least_change_taken_as_resolved": "7%"}, "dielectric constant κ": {"bar": "missed, with an error in a change of 37% (45% among films), against a bar of 15% and 90% for predicting no change", "least_change_taken_as_resolved": "57%"}, "Tauc gap": {"bar": "missed, with an error in a change of 23%, against a bar of 9% and 39% for predicting no change", "least_change_taken_as_resolved": "26%"}, "mean bond length": {"bar": "missed, with an error in a change of 2.7% among films, against a bar of 2% and 22% for predicting no change", "least_change_taken_as_resolved": "4%"}, "mean coordination number": {"bar": "missed, with an error in a change of 13% (15% among films), against a bar of 10% and 69% for predicting no change", "least_change_taken_as_resolved": "17%"}}}, "known_limit": "In the comparison with measurements, five of nine films with much La or Zr had a calculated κ of 1.6 to 1.8 times the measured one, though two of LaLuO₃ had a third too little. So a rise in κ that comes from adding either may not be real.", "atoms_in_the_cell": {"Al": 12, "Hf": 6, "La": 22, "O": 63}, "density_g_per_cm3": 5.934, "youngs_modulus_gpa": 95.62, "mean_coordination": 5.9, "mean_bond_length_angstrom": 2.265, "formation_energy_ev_per_atom": -3.589, "static_dielectric_constant": 19.514, "refractive_index": 1.96, "tauc_gap_ev": 5.447, "bulk_modulus_gpa": 96.319, "shear_modulus_gpa": 35.825, "electronic_dielectric_constant": 3.741, "hse06_gap_between_levels_at_gamma_ev": 5.141, "failures": [], "structure_from_the_learned_potential": {"cubic_cell_side_angstrom": 11.53, "positions_angstrom": {"Al": [[11.009, 1.506, 10.606], [5.65, 8.379, 6.486], [7.489, 6.138, 8.018], [3.697, 10.725, 7.168], [9.469, 9.503, 6.958], [8.445, 0.153, 0.925], [2.293, 2.986, 10.934], [6.574, 5.9, 2.117], [3.623, 10.046, 2.101], [7.892, 6.19, 10.858], [1.902, 6.171, 4.667], [4.363, 8.701, 11.34]], "Hf": [[4.641, 7.529, 3.422], [1.998, 11.195, 10.465], [7.311, 9.801, 10.292], [5.043, 4.963, 6.132], [6.591, 2.808, 3.11], [2.451, 4.092, 7.472]], "La": [[1.488, 7.6, 0.883], [6.412, 10.575, 3.562], [2.501, 7.802, 8.559], [9.051, 3.496, 7.265], [4.711, 5.237, 10.421], [1.665, 9.441, 4.585], [9.063, 8.601, 1.56], [10.979, 6.728, 6.936], [5.204, 0.91, 0.532], [0.341, 3.4, 5.023], [0.89, 0.792, 2.351], [11.153, 4.93, 10.041], [10.343, 4.8, 2.11], [7.226, 0.045, 7.297], [7.975, 2.896, 10.575], [3.824, 1.722, 5.14], [0.383, 0.334, 7.032], [9.517, 0.769, 4.253], [10.696, 9.267, 9.952], [4.723, 1.773, 8.849], [8.208, 6.486, 4.776], [3.152, 4.226, 2.583]], "O": [[2.984, 11.304, 8.665], [11.075, 8.546, 0.654], [6.548, 5.971, 0.423], [3.37, 7.332, 10.739], [5.609, 2.967, 10.604], [2.65, 7.087, 3.366], [3.793, 5.713, 7.881], [0.143, 11.288, 4.339], [0.206, 0.385, 9.331], [3.612, 10.338, 0.136], [6.965, 1.243, 4.393], [0.549, 4.618, 7.465], [1.483, 7.356, 5.874], [1.893, 9.997, 2.345], [4.893, 5.697, 2.549], [9.223, 11.032, 6.167], [2.798, 3.522, 9.334], [0.382, 7.016, 9.134], [4.163, 9.044, 7.21], [4.105, 9.415, 3.897], [1.945, 2.309, 6.558], [9.107, 4.972, 11.338], [6.954, 5.446, 9.526], [4.91, 2.671, 2.186], [5.743, 8.628, 10.359], [10.064, 2.808, 9.404], [9.505, 1.381, 0.068], [9.308, 8.081, 5.956], [4.496, 11.518, 2.548], [7.547, 4.6, 2.832], [5.355, 3.716, 4.601], [0.339, 5.676, 0.637], [6.49, 9.67, 5.629], [9.069, 10.389, 11.27], [7.391, 1.663, 1.545], [4.411, 3.252, 7.043], [6.828, 10.659, 0.712], [5.156, 6.975, 5.362], [4.926, 0.396, 6.825], [3.061, 4.237, 0.344], [10.409, 1.984, 6.161], [9.22, 5.771, 8.238], [2.187, 2.327, 3.592], [8.81, 10.869, 2.514], [4.357, 8.461, 1.559], [9.852, 4.96, 5.438], [10.764, 2.472, 3.127], [0.572, 2.866, 11.13], [8.527, 9.781, 8.503], [0.803, 5.232, 3.659], [9.509, 6.744, 2.855], [6.992, 5.041, 6.666], [8.449, 7.848, 10.82], [6.364, 11.463, 9.591], [1.526, 9.282, 10.197], [3.064, 1.409, 11.002], [6.756, 7.593, 7.534], [2.49, 11.07, 5.944], [0.513, 0.229, 0.197], [2.891, 4.882, 5.415], [7.311, 2.214, 8.192], [6.743, 7.508, 2.951], [11.178, 9.454, 7.473]]}}, "structure_relaxed_by_dft": {"cubic_cell_side_angstrom": 11.517, "positions_angstrom": {"Al": [[10.987, 1.504, 10.595], [5.638, 8.366, 6.478], [7.48, 6.143, 8.017], [3.683, 10.713, 7.156], [9.452, 9.491, 6.946], [8.423, 0.149, 0.916], [2.289, 2.987, 10.938], [6.583, 5.898, 2.102], [3.608, 10.025, 2.118], [7.898, 6.181, 10.821], [1.908, 6.164, 4.663], [4.371, 8.699, 11.335]], "Hf": [[4.645, 7.516, 3.413], [2.002, 11.185, 10.45], [7.296, 9.799, 10.253], [5.045, 4.967, 6.141], [6.578, 2.816, 3.112], [2.454, 4.077, 7.46]], "La": [[1.494, 7.595, 0.873], [6.416, 10.547, 3.534], [2.519, 7.786, 8.553], [9.06, 3.517, 7.277], [4.711, 5.234, 10.425], [1.64, 9.43, 4.579], [9.017, 8.581, 1.538], [10.968, 6.733, 6.937], [5.182, 0.919, 0.559], [0.342, 3.387, 5.017], [0.876, 0.794, 2.329], [11.157, 4.923, 10.042], [10.334, 4.793, 2.112], [7.23, 0.079, 7.268], [7.962, 2.892, 10.558], [3.84, 1.724, 5.115], [0.365, 0.336, 7.019], [9.495, 0.77, 4.232], [10.694, 9.271, 9.951], [4.716, 1.764, 8.834], [8.187, 6.467, 4.767], [3.129, 4.25, 2.585]], "O": [[2.987, 11.3, 8.657], [11.045, 8.522, 0.65], [6.558, 5.989, 0.41], [3.378, 7.316, 10.752], [5.599, 2.955, 10.598], [2.667, 7.023, 3.333], [3.802, 5.702, 7.885], [0.132, 11.287, 4.324], [0.207, 0.382, 9.317], [3.596, 10.326, 0.152], [6.96, 1.25, 4.393], [0.548, 4.614, 7.44], [1.48, 7.354, 5.859], [1.87, 9.966, 2.333], [4.907, 5.688, 2.532], [9.228, 11.019, 6.152], [2.761, 3.521, 9.331], [0.396, 6.997, 9.136], [4.144, 9.029, 7.19], [4.064, 9.384, 3.902], [1.951, 2.305, 6.547], [9.108, 4.97, 11.334], [6.956, 5.408, 9.511], [4.885, 2.655, 2.212], [5.724, 8.631, 10.321], [10.076, 2.792, 9.406], [9.483, 1.376, 0.075], [9.281, 8.058, 5.963], [4.483, 11.494, 2.579], [7.557, 4.595, 2.819], [5.366, 3.727, 4.6], [0.374, 5.646, 0.651], [6.483, 9.641, 5.6], [9.048, 10.385, 11.241], [7.37, 1.648, 1.554], [4.409, 3.246, 7.036], [6.811, 10.646, 0.694], [5.176, 6.965, 5.353], [4.915, 0.386, 6.792], [3.068, 4.239, 0.347], [10.375, 1.988, 6.152], [9.216, 5.794, 8.264], [2.183, 2.321, 3.571], [8.786, 10.838, 2.503], [4.385, 8.466, 1.568], [9.835, 4.955, 5.435], [10.737, 2.467, 3.112], [0.572, 2.846, 11.163], [8.507, 9.787, 8.475], [0.789, 5.228, 3.676], [9.507, 6.757, 2.854], [7.001, 5.05, 6.658], [8.434, 7.85, 10.775], [6.347, 11.461, 9.551], [1.543, 9.268, 10.183], [3.054, 1.408, 11.008], [6.72, 7.593, 7.56], [2.455, 11.041, 5.955], [0.499, 0.204, 0.185], [2.899, 4.881, 5.407], [7.325, 2.224, 8.181], [6.749, 7.511, 2.938], [11.162, 9.424, 7.455]]}}, "run_times": ["melt and quench on the learned potential PET-MAD-S 1.6 (with VASP's single points, to correct its pressure), 6 runs (98 to 103 atoms): 7,008 to 8,843 s each on 4 vCPUs (AMD EPYC).", "r²SCAN+rVV10 relaxation in VASP, 6 runs (98 to 103 atoms): 490 to 2,051 s each on 16 vCPUs (AMD EPYC).", "r²SCAN response to a field in VASP, 4 runs (98 to 103 atoms): 2,110 to 4,389 s each on 16 vCPUs (AMD EPYC).", "r²SCAN+rVV10 force constants in VASP, 4 runs (98 to 103 atoms): 1,146 to 1,860 s each on 16 vCPUs (AMD EPYC).", "r²SCAN+rVV10 elastic constants in VASP, 6 runs (98 to 103 atoms): 1,382 to 3,424 s each on 16 vCPUs (AMD EPYC, Intel Xeon).", "HSE06 levels in VASP, 4 runs (98 to 103 atoms): 311 to 562 s each on 16 vCPUs (AMD EPYC, Intel Xeon).", "r²SCAN optical spectrum in VASP, 4 runs (98 to 103 atoms): 703 to 1,565 s each on 16 vCPUs (AMD EPYC, Intel Xeon).", "r²SCAN response to a field in VASP (again, by damped steps, as the Born charges had missed their sum rule) (98 atoms): 4,381 s on 16 vCPUs (AMD EPYC)."]}